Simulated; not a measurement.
{"step": "Ti(CH3CH(CH3)O)3(CH3C(CH3)O)* → Ti(CH3CH(CH3)O)3* + CH3C(CH3)O*", "face": "C54-TiSi₂(131)", "about": "Part of a network of reactions for the thermal atomic layer deposition of TiSi2 on itself. The slab was cut from the crystal at rev-vdW-DF2's lattice (a = 4.805, b = 8.267, c = 8.541 Å), and is 7.5 Å thick, with its lowest 50% of atoms held and Si and Ti outermost. In rev-vdW-DF2 its surface energy is 10% above that of the lowest face that was tried, (111), at chemical potentials midway between those of the film's equilibria with its two neighbouring solids. In rev-vdW-DF2's tests of this slab with Cl, CO and an adatom, a finer k-mesh than the energies' moved an energy of adsorption by up to 0.01 eV (0.8%), a wider cell (where the site was the same) by 0.008 eV (0.5%), and more held layers by 0.01 eV (0.7%), where the percentages are of those energies' mean size. By rev-vdW-DF2's static energies this ending would take up more Si even at the film's Si-poor limit, so a lone fragment here binds to a face that would probably be partly covered. The film is taken to be this form of the crystal, though it may grow in another, or be amorphous.", "method": "Plane-wave PAW DFT in our DFT code. rev-vdW-DF2 made the structures and vibrations, from starts that learned potentials proposed, and r²SCAN+rVV10, optB88-vdW and RPBE are single points on those structures. optB88-vdW is close kin to rev-vdW-DF2, so their agreement shows little, and RPBE has no dispersion, so it binds large fragments too weakly. A star marks what is adsorbed. Each fragment is alone in its cell on a clean face, where a film that grows is crowded and rough. Energies are electronic, with no zero-point energy unless they say so. The slab is Ti40Si80, with its lowest 60 atoms held, in a cell of 1.84 nm² by 27.5 Å, with a dipole correction. Its k-mesh is 2×2 shifted for structures and 3×3 for energies, which are extrapolated from a Gaussian smearing of 0.2 eV. Each energy had a search for lower electronic states. rev-vdW-DF2's also tested for a magnet, and the other methods have spin only where it found one. Wavenumbers are with the slab held still, so by the reduced mass the stretch of a bond to one of its atoms is too low, by up to about half where that atom is much the lighter. Reactants and products are each at their lowest found, and apart, from runs that aren't among those timed here. Atoms count as bonded within 1.22 times the sum of their covalent radii plus 0.1 Å, and hollows of different stacking aren't told apart.", "search": "The learned potential PET-MAD began 18 scans and 40 guesses with the bonds half made, and refined the lowest, which it also tried at 24 other places. Another learned potential climbed from 32 copies of the lowest tops. DFT tried 3 of the lowest paths, and a lower one may exist. Moves between sites and conformers are taken to be faster than the step. One calculator jumped between all these structures, which is the likely cause of any warning on its trajectory's energy.", "known_errors": ["Against 15 barriers of small molecules on Ru, Rh, Ir and NiAl, derived from measurements (three are those of functionals that match molecular beams, one of them RPBE), the mean absolute error was 0.41 eV (46% of the mean size) in rev-vdW-DF2, 0.50 (55%) in r²SCAN+rVV10, 0.35 (39%) in optB88-vdW and 0.16 (18%) in RPBE. On average rev-vdW-DF2 put the 7 from the gas 0.56 eV (77%) too low, the 5 splittings on the surface 0.29 eV (31%) too low and the 3 recombinations 0.28 eV (22%) too high. In rev-vdW-DF2, 29 differences between them of over 0.2 eV (0.87 on average) were 58% off, and 86% had the right sign. So rev-vdW-DF2 missed our pass mark (0.2 eV and 25%, with differences under 50% off and 85% right in sign). RPBE met it. Trends between faces are barely tested. No measured case had a halogen, a precursor or a large ligand, or was on Mo or a silicide.", "In all 26 whole reactions that were checked against tabulated enthalpies (of metal halides, carbonyls and RuO₄), all four methods put the way from the gaseous precursor to the film too far uphill, by a mean 1.6 to 1.9 eV a molecule (47% to 57% of the mean size). Their spread doesn't show this error, and how it's shared among the steps is unknown.", "A random 162 steps were searched again on PET-MAD alone, about three times as hard and from another seed. In rev-vdW-DF2 its top was over 0.1 eV lower (about 14% of a typical barrier) in 24, and that much higher in 11. Only 10 of the lower ones were converged saddles that lead to the products, and those were at most 0.5 eV lower.", "As a test of the program alone, VASP made r²SCAN+rVV10 single points on the same structures for 1099 steps of smaller fragments without spin. Its barriers differed from our DFT code's by a mean 0.004 eV (0.6% of their mean size), and by at most 0.03."], "outcome": "The top is a saddle that was converged on DFT's forces, with a negative curvature along its mode. DFT relaxations from its two sides gave the structures before and after it. Those could stop at 0.05 eV/Å, so either may be a shelf and no true minimum.", "top_above_the_reactants_eV": {"rev-vdW-DF2": 0.77, "r²SCAN+rVV10": 0.82, "optB88-vdW": 0.81, "RPBE": 0.43, "range": "0.39 eV, 55% of their mean size (0.05 eV without RPBE)"}, "reaction_energy_eV": {"rev-vdW-DF2": -1.17, "r²SCAN+rVV10": -1.16, "optB88-vdW": -1.14, "RPBE": -1.87, "range": "0.73 eV, 55% of their mean size (0.03 eV without RPBE)", "signs": "agree"}, "rates": {"about": "By transition-state theory, at kT/h over the highest in free energy of the top and the two sides, with no tunnelling, diffusion or count of equivalent paths. Where two fragments meet, a constant is per site, and is to be multiplied by both coverages. The adsorbate's atoms vibrate harmonically on a rigid slab, with imaginary modes and those under 50 cm⁻¹ raised to that, which understates the entropy of what is loosely bound.", "°C": [200, 300, 400], "forward": {"rev-vdW-DF2_zero_point_change_to_the_top_eV": -0.02, "rev-vdW-DF2_prefactor_over_the_top_at_300_°C_per_s": "1.4e+13", "log10_rate_constant_per_s": {"rev-vdW-DF2": [5.1, 6.5, 7.5], "r²SCAN+rVV10": [4.6, 6.1, 7.2], "optB88-vdW": [4.7, 6.2, 7.3], "RPBE": [8.7, 9.5, 10.1], "range": [4.1, 3.4, 2.9], "range_without_RPBE": [0.5, 0.4, 0.3]}}, "backward": {"rev-vdW-DF2_zero_point_change_to_the_top_eV": 0.01, "rev-vdW-DF2_prefactor_over_the_top_at_300_°C_per_s": "3.4e+11", "log10_rate_constant_per_s": {"rev-vdW-DF2": [-9.2, -5.6, -3.1], "r²SCAN+rVV10": [-9.6, -5.9, -3.3], "optB88-vdW": [-9.3, -5.6, -3.1], "RPBE": [-13.0, -8.7, -5.7], "range": [3.8, 3.1, 2.6], "range_without_RPBE": [0.4, 0.3, 0.2]}}}, "in_rev-vdW-DF2": {"apart": {"Ti(CH3CH(CH3)O)3(CH3C(CH3)O)*": "Ti to 2 Si and 3 Ti; O to 1 Ti (×2); C to 1 Si; O to 2 Ti", "Ti(CH3CH(CH3)O)3*": "Ti to 3 Si and 2 Ti; O to 1 Ti (×2)", "CH3C(CH3)O*": "C to 1 Si; O to 1 Ti"}, "along_the_path": {"before": {"eV_against_the_top_on_the_structures_mesh": -0.68, "parting_Ti1–O44_Å": 2.05, "bonded": "Ti to 2 Si and 3 Ti; O to 1 Ti (×2); C to 1 Si; O to 1 Si and 1 Ti"}, "top": {"eV_against_the_top_on_the_structures_mesh": 0.0, "parting_Ti1–O44_Å": 3.04, "bonded": "Ti to 1 Si and 2 Ti; O to 1 Ti (×2); C to 1 Si; O to 1 Si and 1 Ti"}, "after": {"eV_against_the_top_on_the_structures_mesh": -1.55, "parting_Ti1–O44_Å": 3.97, "bonded": "Ti to 3 Si and 2 Ti; O to 1 Ti (×2); C to 1 Si; O to 1 Si and 1 Ti"}}, "at_the_top": {"bonds_to_the_slab_Å": {"Ti1–Si(s)": [2.57], "Ti1–Ti(s)": [2.96, 3.04], "O12–Ti(s)": [1.99], "O23–Ti(s)": [1.96], "C39–Si(s)": [1.99], "O44–Si(s)": [1.79], "O44–Ti(s)": [2.24]}, "own_bonds_Å": {"C2–C6": 1.52, "C6–C8": 1.52, "Ti1–O12": 2.01, "C6–O12": 1.46, "C13–C17": 1.52, "C17–C19": 1.52, "Ti1–O23": 2.02, "C17–O23": 1.46, "C24–C28": 1.53, "C28–C30": 1.53, "Ti1–O34": 1.84, "C28–O34": 1.42, "C35–C39": 1.52, "C39–C40": 1.52, "C39–O44": 1.48}, "bader_charge_e": -1.54, "bader_charges_e": {"Ti1": 1.75, "C2": 0.01, "C6": 0.47, "C8": 0.01, "O12": -1.16, "C13": 0.01, "C17": 0.46, "C19": 0.02, "O23": -1.16, "C24": 0.03, "C28": 0.55, "C30": 0.02, "O34": -1.1, "C35": 0.01, "C39": -0.15, "C40": 0.02, "O44": -1.29}, "work_function_eV": {"clean": 4.37, "with_it": 3.54}, "d_band_centre_of_the_bonded_atoms_when_clean_eV": 1.04, "largest_move_of_a_slab_atom_Å": 0.26, "wavenumbers_cm-1": "53i 32 39 53 59 72 79 94 95 112 117 130 137 140 146 156 170 178 185 190 215 221 222 227 235 241 249 258 277 288 294 319 335 351 375 403 409 418 420 432 439 451 487 521 536 544 574 737 807 814 837 885 898 899 901 902 904 906 908 912 914 962 973 1071 1085 1087 1101 1111 1124 1126 1131 1143 1152 1152 1153 1302 1307 1308 1316 1323 1326 1334 1343 1346 1348 1350 1360 1362 1363 1400 1417 1419 1419 1420 1424 1427 1428 1431 1434 1435 1441 1445 1447 1447 1458 2839 2918 2921 2924 2928 2931 2932 2948 2952 2973 2981 2982 2987 2995 2997 2997 3002 3004 3006 3009 3012 3014 3014 3016 3021 3034 3036", "structure_Å": "Ti1 0.00 0.00 1.85; C2 -2.78 -1.99 3.32; H3 -3.40 -2.42 2.52; H4 -2.87 -0.89 3.27; H5 -3.19 -2.32 4.29; C6 -1.33 -2.42 3.20; H7 -0.76 -1.98 4.03; C8 -1.14 -3.93 3.22; H9 -1.48 -4.33 4.20; H10 -0.08 -4.20 3.09; H11 -1.73 -4.42 2.43; O12 -0.75 -1.86 1.99; C13 -1.44 3.54 3.11; H14 -1.61 4.04 4.07; H15 -1.47 4.30 2.32; H16 -2.27 2.83 2.94; C17 -0.10 2.82 3.15; H18 -0.11 2.10 3.98; C19 1.08 3.76 3.31; H20 2.03 3.21 3.31; H21 1.11 4.49 2.48; H22 0.99 4.32 4.26; O23 0.09 2.01 1.95; C24 1.64 0.82 5.60; H25 1.04 1.74 5.60; H26 2.59 1.02 5.08; H27 1.87 0.56 6.65; C28 0.91 -0.35 4.93; H29 -0.09 -0.44 5.40; C30 1.67 -1.65 5.16; H31 2.74 -1.51 4.94; H32 1.58 -1.96 6.22; H33 1.29 -2.46 4.53; O34 0.71 -0.10 3.55; C35 4.30 -2.29 2.49; H36 4.02 -3.14 1.85; H37 3.61 -2.26 3.34; H38 5.32 -2.48 2.86; C39 4.27 -0.96 1.74; C40 4.67 0.18 2.66; H41 4.58 1.16 2.16; H42 5.71 0.05 3.00; H43 4.01 0.18 3.55; O44 2.90 -0.68 1.26; Si(s) 0.51 -0.17 -0.66; Ti(s) -0.36 -2.48 0.13; Ti(s) 0.47 2.31 0.06; Si(s) 5.29 -1.00 0.04; Ti(s) 3.09 0.58 -0.58; Si(s) 2.22 -1.79 0.03"}}, "notes": ["Whatever has over nine atoms other than H is in a wider cell than the rest. Each energy is taken against its own cell's clean slab."], "run_times": ["a search for a fragment's poses with the learned potential PET-MAD (164 atoms): 3,037 s on 16 vCPUs (Intel Xeon).", "a search for a step's saddles with the learned potential PET-MAD (164 atoms): 3,516 s on 16 vCPUs (AMD EPYC).", "rev-vdW-DF2 search for a saddle and its ends in our DFT code, with the learned potential PET-MAD choosing the steps, 2 runs (164 atoms): 2,984 to 3,457 s each on 16 vCPUs (AMD EPYC).", "rev-vdW-DF2 relaxation of a slab in our DFT code (120 atoms): 102 s on 16 vCPUs (AMD EPYC).", "rev-vdW-DF2 single point on a slab in our DFT code, with a search for lower electronic states, 3 runs (120 to 164 atoms): 76 to 1,600 s each on 16 vCPUs (AMD EPYC, Intel Xeon).", "r²SCAN+rVV10 single point on a slab in our DFT code, with a search for lower electronic states, 2 runs (120 to 164 atoms): 217 to 445 s each on 16 vCPUs (AMD EPYC).", "optB88-vdW single point on a slab in our DFT code, with a search for lower electronic states, 2 runs (120 to 164 atoms): 104 to 125 s each on 16 vCPUs (AMD EPYC).", "RPBE single point on a slab in our DFT code, with a search for lower electronic states, 2 runs (120 to 164 atoms): 149 to 221 s each on 16 vCPUs (Intel Xeon).", "searches for saddles and their ends with a learned potential, and not DFT (164 atoms): 39 s on one shared H100.", "rev-vdW-DF2 force constants of an adsorbate by finite differences in our DFT code, 8 runs (164 atoms): 1,249 to 2,605 s each on 16 vCPUs (AMD EPYC, Intel Xeon)."]}